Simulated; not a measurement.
{"formula": "NaTiF4", "space_group": "Pbcn", "property": "infrared spectrum", "method": {"name": "r²SCAN+U (U = 1.4 eV on Ti), from the harmonic vibrations at Γ and the Born charges, with those charges from Berry phases, and with the electronic permittivity in HSE06", "program": "dft", "known_error": "In our tests of r²SCAN on 200 measured infrared and Raman lines of 41 crystals, half of the frequencies were within 1.6% and nine in ten within 7%, soft ones worst, but no intensity was compared with a measurement; none of those tests was on a magnet."}, "notes": ["In our tests HSE06's electronic permittivity was 5% below the measured one in MnO, and 7 to 25% below PBEsol+U's in four oxides.", "By symmetry, the optical modes are 7Ag + 8B1g + 7B2g + 8B3g, seen in Raman spectra alone; 10B1u + 9B2u + 10B3u, seen in infrared spectra alone; and 10Au, seen in neither.", "Only a few kinds of bond are examined in naming a mode's motion, so it may also stretch others.", "The lines are at their harmonic, transverse frequencies. Stability away from Γ wasn't calculated. Intensities are areas, averaged over directions and for a mole of the formula as it's written. A relative one has the largest as 100, and is null where symmetry forbids the line. Brackets give the direction of the field that is absorbed. Only the main shares of the kinetic energy are given.", "The remaining notes are on the crystal's structure and ground state.", "In our tests on five chlorides and bromides, the gap in r²SCAN with a U was up to 1.5 eV too narrow. We have tested no fluoride, whose gap may be several eV too narrow.", "r²SCAN+U can choose the wrong magnetic order, or give one to a crystal that really has none.", "A U can give moments to a compound with one d electron that really has none, as it does the metal SrVO₃, and VO₂, whose ions really pair."], "caution": "Some of these results are doubtful; see the notes after them.", "structure": {"cell": {"a": 4.961, "b": 5.801, "c": 11.009}, "sites": [["Na", "4a", 0, 0, 0], ["Ti", "4c", 0, 0.3334, 0.25], ["F", "8d", 0.1794, 0.3097, 0.0991], ["F", "8d", 0.2447, 0.0757, 0.3159]], "relaxed_in": "r²SCAN+U (U = 1.4 eV on Ti)", "starting_structure": "a measured one from the Crystallography Open Database"}, "values": {"infrared_active_lines": 29, "strongest_line_cm-1": 576, "its_intensity_km_per_mol": 400, "total_intensity_km_per_mol": 1801, "highest_polar_longitudinal_frequency_cm-1": 691, "lines": [{"frequency_cm-1": 47, "symmetry": "B1u (∥ c)", "relative_intensity": 1, "raman_active": false, "kinetic_energy": "F 72%, Na 27%"}, {"frequency_cm-1": 63, "symmetry": "Ag", "relative_intensity": null, "raman_active": true, "kinetic_energy": "F 56%, Ti 44%"}, {"frequency_cm-1": 73, "symmetry": "B1g", "relative_intensity": null, "raman_active": true, "kinetic_energy": "F 58%, Ti 42%"}, {"frequency_cm-1": 76, "symmetry": "B3g", "relative_intensity": null, "raman_active": true, "kinetic_energy": "F 98%"}, {"frequency_cm-1": 101, "symmetry": "Au", "relative_intensity": null, "raman_active": false, "kinetic_energy": "Na 70%, F 29%"}, {"frequency_cm-1": 106, "symmetry": "B3u (∥ a)", "relative_intensity": 0, "raman_active": false, "kinetic_energy": "Na 57%, F 25%, Ti 18%"}, {"frequency_cm-1": 112, "symmetry": "B3g", "relative_intensity": null, "raman_active": true, "kinetic_energy": "F 64%, Ti 36%"}, {"frequency_cm-1": 113, "symmetry": "B2u (∥ b)", "relative_intensity": 0, "raman_active": false, "kinetic_energy": "Na 56%, F 31%"}, {"frequency_cm-1": 117, "symmetry": "B1u (∥ c)", "relative_intensity": 2, "raman_active": false, "kinetic_energy": "F 52%, Na 48%"}, {"frequency_cm-1": 120, "symmetry": "Ag", "relative_intensity": null, "raman_active": true, "kinetic_energy": "F 93%"}, {"frequency_cm-1": 126, "symmetry": "B3u (∥ a)", "relative_intensity": 10, "raman_active": false, "kinetic_energy": "F 53%, Na 36%"}, {"frequency_cm-1": 129, "symmetry": "B2u (∥ b)", "relative_intensity": 7, "raman_active": false, "kinetic_energy": "F 93%"}, {"frequency_cm-1": 131, "symmetry": "B1u (∥ c)", "relative_intensity": 7, "raman_active": false, "kinetic_energy": "F 83%"}, {"frequency_cm-1": 132, "symmetry": "Au", "relative_intensity": null, "raman_active": false, "kinetic_energy": "F 64%, Na 36%"}, {"frequency_cm-1": 142, "symmetry": "B1g", "relative_intensity": null, "raman_active": true, "kinetic_energy": "F 76%, Ti 24%"}, {"frequency_cm-1": 144, "symmetry": "B3g", "relative_intensity": null, "raman_active": true, "kinetic_energy": "F 91%"}, {"frequency_cm-1": 149, "symmetry": "B2g", "relative_intensity": null, "raman_active": true, "kinetic_energy": "F 99%"}, {"frequency_cm-1": 162, "symmetry": "Au", "relative_intensity": null, "raman_active": false, "kinetic_energy": "F 58%, Na 33%"}, {"frequency_cm-1": 165, "symmetry": "B1u (∥ c)", "relative_intensity": 0, "raman_active": false, "kinetic_energy": "Na 63%, F 24%"}, {"frequency_cm-1": 172, "symmetry": "B3u (∥ a)", "relative_intensity": 1, "raman_active": false, "kinetic_energy": "F 60%, Ti 23%, Na 17%"}, {"frequency_cm-1": 174, "symmetry": "B3u (∥ a)", "relative_intensity": 0, "raman_active": false, "kinetic_energy": "F 50%, Na 47%"}, {"frequency_cm-1": 176, "symmetry": "B2u (∥ b)", "relative_intensity": 3, "raman_active": false, "kinetic_energy": "Na 74%, F 22%"}, {"frequency_cm-1": 193, "symmetry": "B1g", "relative_intensity": null, "raman_active": true, "kinetic_energy": "F 73%, Ti 27%"}, {"frequency_cm-1": 202, "symmetry": "B2g", "relative_intensity": null, "raman_active": true, "kinetic_energy": "F 91%"}, {"frequency_cm-1": 202, "symmetry": "Ag", "relative_intensity": null, "raman_active": true, "kinetic_energy": "F 100%"}, {"frequency_cm-1": 208, "symmetry": "Au", "relative_intensity": null, "raman_active": false, "kinetic_energy": "F 60%, Na 39%"}, {"frequency_cm-1": 211, "symmetry": "B1g", "relative_intensity": null, "raman_active": true, "kinetic_energy": "F 91%"}, {"frequency_cm-1": 222, "symmetry": "B1u (∥ c)", "relative_intensity": 11, "raman_active": false, "kinetic_energy": "F 54%, Na 34%"}, {"frequency_cm-1": 225, "symmetry": "B3g", "relative_intensity": null, "raman_active": true, "kinetic_energy": "F 99%"}, {"frequency_cm-1": 225, "symmetry": "B2u (∥ b)", "relative_intensity": 6, "raman_active": false, "kinetic_energy": "F 69%, Ti 20%"}, {"frequency_cm-1": 227, "symmetry": "B3u (∥ a)", "relative_intensity": 6, "raman_active": false, "kinetic_energy": "F 61%, Ti 26%"}, {"frequency_cm-1": 235, "symmetry": "Au", "relative_intensity": null, "raman_active": false, "kinetic_energy": "Na 54%, F 43%"}, {"frequency_cm-1": 238, "symmetry": "Ag", "relative_intensity": null, "raman_active": true, "kinetic_energy": "F 75%, Ti 25%"}, {"frequency_cm-1": 240, "symmetry": "B2g", "relative_intensity": null, "raman_active": true, "kinetic_energy": "F 95%"}, {"frequency_cm-1": 247, "symmetry": "B3u (∥ a)", "relative_intensity": 1, "raman_active": false, "kinetic_energy": "F 50%, Na 47%"}, {"frequency_cm-1": 247, "symmetry": "B1g", "relative_intensity": null, "raman_active": true, "kinetic_energy": "F 67%, Ti 33%"}, {"frequency_cm-1": 247, "symmetry": "B2u (∥ b)", "relative_intensity": 6, "raman_active": false, "kinetic_energy": "F 57%, Na 43%"}, {"frequency_cm-1": 248, "symmetry": "B3g", "relative_intensity": null, "raman_active": true, "kinetic_energy": "F 60%, Ti 40%"}, {"frequency_cm-1": 252, "symmetry": "Au", "relative_intensity": null, "raman_active": false, "kinetic_energy": "F 73%, Na 26%"}, {"frequency_cm-1": 263, "symmetry": "B3u (∥ a)", "relative_intensity": 13, "raman_active": false, "kinetic_energy": "F 46%, Na 38%, Ti 16%"}, {"frequency_cm-1": 266, "symmetry": "B1u (∥ c)", "relative_intensity": 11, "raman_active": false, "kinetic_energy": "F 51%, Na 46%"}, {"frequency_cm-1": 271, "symmetry": "B2g", "relative_intensity": null, "raman_active": true, "kinetic_energy": "F 97%"}, {"frequency_cm-1": 272, "symmetry": "B2u (∥ b)", "relative_intensity": 21, "raman_active": false, "kinetic_energy": "Na 64%, F 30%"}, {"frequency_cm-1": 281, "symmetry": "Ag", "relative_intensity": null, "raman_active": true, "kinetic_energy": "F 97%"}, {"frequency_cm-1": 300, "symmetry": "B1u (∥ c)", "relative_intensity": 4, "raman_active": false, "kinetic_energy": "Na 49%, F 29%, Ti 22%"}, {"frequency_cm-1": 301, "symmetry": "B1g", "relative_intensity": null, "raman_active": true, "kinetic_energy": "F 96%"}, {"frequency_cm-1": 303, "symmetry": "B2u (∥ b)", "relative_intensity": 15, "raman_active": false, "kinetic_energy": "F 71%, Na 28%"}, {"frequency_cm-1": 304, "symmetry": "Au", "relative_intensity": null, "raman_active": false, "kinetic_energy": "F 60%, Na 38%"}, {"frequency_cm-1": 318, "symmetry": "B3u (∥ a)", "relative_intensity": 16, "raman_active": false, "kinetic_energy": "F 66%, Na 29%"}, {"frequency_cm-1": 387, "symmetry": "Au", "relative_intensity": null, "raman_active": false, "kinetic_energy": "Ti 71%, F 27%", "motion": "stretches Ti–F"}, {"frequency_cm-1": 395, "symmetry": "B2g", "relative_intensity": null, "raman_active": true, "kinetic_energy": "Ti 72%, F 28%", "motion": "stretches Ti–F"}, {"frequency_cm-1": 402, "symmetry": "B3g", "relative_intensity": null, "raman_active": true, "kinetic_energy": "Ti 51%, F 49%", "motion": "stretches Ti–F"}, {"frequency_cm-1": 402, "symmetry": "B1u (∥ c)", "relative_intensity": 8, "raman_active": false, "kinetic_energy": "Ti 53%, F 45%", "motion": "stretches Ti–F"}, {"frequency_cm-1": 441, "symmetry": "Ag", "relative_intensity": null, "raman_active": true, "kinetic_energy": "F 79%, Ti 21%", "motion": "stretches Ti–F"}, {"frequency_cm-1": 441, "symmetry": "B2u (∥ b)", "relative_intensity": 93, "raman_active": false, "kinetic_energy": "F 78%, Ti 21%", "motion": "stretches Ti–F"}, {"frequency_cm-1": 443, "symmetry": "B1g", "relative_intensity": null, "raman_active": true, "kinetic_energy": "F 80%, Ti 20%", "motion": "stretches Ti–F"}, {"frequency_cm-1": 444, "symmetry": "B3u (∥ a)", "relative_intensity": 72, "raman_active": false, "kinetic_energy": "F 80%, Ti 20%", "motion": "stretches Ti–F"}, {"frequency_cm-1": 447, "symmetry": "B1u (∥ c)", "relative_intensity": 3, "raman_active": false, "kinetic_energy": "F 86%", "motion": "stretches Ti–F"}, {"frequency_cm-1": 447, "symmetry": "B3g", "relative_intensity": null, "raman_active": true, "kinetic_energy": "F 87%", "motion": "stretches Ti–F"}, {"frequency_cm-1": 452, "symmetry": "B2g", "relative_intensity": null, "raman_active": true, "kinetic_energy": "F 91%", "motion": "stretches Ti–F"}, {"frequency_cm-1": 469, "symmetry": "Au", "relative_intensity": null, "raman_active": false, "kinetic_energy": "F 87%", "motion": "stretches Ti–F"}, {"frequency_cm-1": 539, "symmetry": "Ag", "relative_intensity": null, "raman_active": true, "kinetic_energy": "F 99%", "motion": "stretches Ti–F"}, {"frequency_cm-1": 550, "symmetry": "B1g", "relative_intensity": null, "raman_active": true, "kinetic_energy": "F 58%, Ti 42%", "motion": "stretches Ti–F"}, {"frequency_cm-1": 556, "symmetry": "B2u (∥ b)", "relative_intensity": 1, "raman_active": false, "kinetic_energy": "F 96%", "motion": "stretches Ti–F"}, {"frequency_cm-1": 565, "symmetry": "B3u (∥ a)", "relative_intensity": 31, "raman_active": false, "kinetic_energy": "F 57%, Ti 42%", "motion": "stretches Ti–F"}, {"frequency_cm-1": 570, "symmetry": "Au", "relative_intensity": null, "raman_active": false, "kinetic_energy": "F 99%", "motion": "stretches Ti–F"}, {"frequency_cm-1": 570, "symmetry": "B2g", "relative_intensity": null, "raman_active": true, "kinetic_energy": "F 100%", "motion": "stretches Ti–F"}, {"frequency_cm-1": 576, "symmetry": "B1u (∥ c)", "relative_intensity": 100, "raman_active": false, "kinetic_energy": "F 53%, Ti 47%", "motion": "stretches Ti–F"}, {"frequency_cm-1": 676, "symmetry": "B3g", "relative_intensity": null, "raman_active": true, "kinetic_energy": "F 52%, Ti 48%", "motion": "stretches Ti–F"}]}, "ground_state": {"method": "r²SCAN+U", "program": "dft", "energy_above_hull_meV_per_atom": 0, "magnetic_order": "antiferromagnetic"}, "notes_on_the_results": {"notes": ["The second strongest line, at 441 cm⁻¹, is 93% as strong as the strongest, so a small error could make them change places.", "The Born charges, as means over directions and each element's atoms, are 1.11 for Na, 3.34 for Ti and −1.11 for F. A line's dipole needn't follow from the mean Born charges, since their principal values run from −2.06 to −0.61 for F."]}, "run_times": {"this_property": ["r²SCAN+U finite-difference Γ-point phonons with their ground state (24 atoms, 48 k-points, spin-polarised): 26 s on one H100 GPU.", "r²SCAN+U single point with Berry-phase polarisation, 9 runs (24 atoms, 90 k-points, spin-polarised): 19 to 51 s each on 16 vCPUs, summing to 5.5 min.", "r²SCAN+U single point with Berry-phase polarisation (24 atoms, 90 k-points, spin-polarised): 4 s on one H100 GPU.", "r²SCAN+U single point with Berry-phase polarisation, 9 runs (24 atoms, 90 k-points, spin-polarised): 55 s to 9.2 min each on 4 vCPUs, summing to 27 min.", "HSE06 single point (24 atoms, 18 k-points, spin-polarised): 4.9 min on 16 vCPUs (AMD EPYC).", "HSE06 DFPT permittivity and Born charges with their ground state (24 atoms, 18 k-points, further k-points of its own for the field's response, spin-polarised): 3.5 min on 32 vCPUs (AMD EPYC).", "Together these used 6.4 vCPU-hours and 30 s of an H100."]}}